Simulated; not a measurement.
{"defect": "Al in place of Hf", "place": "9.7 Å from the electrode's outer plane at interface 1, in the amorphous HfO₂", "stack": "amorphous HfO₂ between TaN(001) electrodes with 4.8 more O per nm²", "series": ["Al in place of the oxide's cation, in a stack of amorphous HfO₂ between TaN(001) electrodes with 4.8 more O per nm², by its depth", "Impurities in place of the oxide's cation in the middle of the oxide, in a stack of amorphous HfO₂ between TaN(001) electrodes with 4.8 more O per nm², by the element", "Al in place of the oxide's cation in the middle of the oxide, for amorphous HfO₂ between electrodes, by the electrode"], "model": "The clean cell has 313 atoms and an area of 126 Å², with sides of 11.2 and 11.2 Å. It repeats the electrode and the oxide with no vacuum, so it's a shorted capacitor with two interfaces, whose outer planes of metal are 19.8 Å apart. The electrode is 5 atomic planes of stoichiometric rock-salt TaN(001). It has r²SCAN's lattice. The oxide has 6 O atoms beyond its formula for each interface. So thin a glass lies partly in layers along the electrodes. The learned potential PET-MAD melted the oxide and cooled it over 19 ps to its bulk's density, with springs that kept the electrode whole and the layers from mixing. r²SCAN took the lowest of 3 such stacks, tried 14 local disturbances on it (none of the last round lowered it by over 0.06 eV), and relaxed its atoms and period. It is one model, and a real interface has many structures. A barrier comes from a straight line through the oxide's inner potentials, extended towards the metal, though in a glass they can bend. ", "method": "Plane-wave PAW DFT, with waves that fade out about a cutoff of 510 eV and end at 561, a shifted 2×2×1 k-mesh and 0.2 eV of Gaussian smearing, extrapolated to none. The meta-GGA r²SCAN and the screened hybrid HSE06 each relaxed all the atoms, and the meta-GGA LAK is a single point on r²SCAN's structures. Each functional's last run had a search for lower electronic states, and a free spin unless a note says otherwise. A hybrid gives the oxide the widest gap of these, and is the least suited to the metal. The learned potential PET-MAD relaxed 13 starts at this site. r²SCAN relaxed 3 of the resulting forms, and then the lowest with its ions moved as for a higher and a lower charge. HSE06 began from r²SCAN's lowest, from any near rival of another charge, and with those moves if a level lay near the Fermi level. Before r²SCAN's lowest form was chosen, another learned potential relaxed 64 distortions of the best so far, and r²SCAN relaxed 3 of the new forms that it gave. The lattice is the clean stack's. Every formation energy includes r²SCAN's step to a 4×4×1 mesh, which is +0.00 eV. The oxide's band edges are its bulk's in the same functional, lined up by the potential at its inner atoms. A glass's lie in the tails of its bands. The cell is neutral, so any charge on the defect comes from the electrodes, whose Fermi level sets it. Every value is for this cell's 8.0 × 10¹³ defects per cm², with no correction to a lone defect. Inside the oxide that density favours smaller charges, lowers a positive defect's levels and raises a negative one's. No value has vibrations or temperature.", "known_errors": "Against 10 measured barriers for electrons, in stacks with stoichiometric interfaces, HSE06 was 1.34 eV off on average (42% of their size), mostly too low. That failed our check, as it did no better between like cases than predicting no change. Against 8 measured barriers for electrons, in stacks with oxidised interfaces, HSE06 was 0.80 eV off on average (25% of their size), mostly too low. That failed our check, as it did no better between like cases than predicting no change. A defect's shift of the barrier had the measured sign in 9 of 9 cases in HSE06, as a median over sites, though 7 of those medians were under 0.1 eV. No formation energy or size of a shift was checked. Where this model's barriers differ from a real gate's, a defect inside the oxide can take another charge there, and its energy differs by about its charge times that. In r²SCAN, doubling the cell's area (at one k-point) lowered the formation energies of charged defects inside the oxide by 0.07 to 0.21 eV in HfO₂ (four cases, averaging 3.5% of their mean size) and by 0.4 to 0.5 eV in SiO₂ (three, 23%). It moved two in amorphous Al₂O₃ by −0.1 and +0.7 eV, the second of which had rebuilt the small cell's glass, and two at an interface by up to 0.06 eV. A harder search, from other random starts, agreed within 0.02 eV in 22 of 23 sampled cases, and lowered one O vacancy in a glass by 1.4 eV (23%). Both used only PET-MAD. Further starts from another learned potential lowered 5 of 50 cases by over 0.1 eV, by a median of 0.4 eV (19%) and up to 4.8, and the method says whether this case had those. No search annealed, so a lower form can still be missed, above all in a glass.", "notes": ["In HSE06 and r²SCAN the bonding also changed over 5 Å from the defect (12 bonds), which is particular to this model, and the bands' shifts include that dipole. Atoms there moved by up to 1.5 Å, so in another cell the energy could differ by half an eV or more."], "conventions": "A formation energy exchanges atoms with fcc Al and hcp Hf. A solid element has its r²SCAN structure and no spin, and a hybrid's energy for a metal is a doubtful zero. Edges and peaks count from the Fermi level, and the near atoms' places from the defect, with z rising through the oxide from interface 1 to 2. The barrier runs from the Fermi level to the oxide's conduction edge, and HSE06's is for its own relaxed stack. The bands' shift fades towards a far electrode because the two are shorted. A peak is one in the density of Kohn–Sham states on the oxide's atoms near the defect, between −5 and +2.8 eV, and isn't a charge transition level. An orbital of both spins that lay wholly on those atoms would count as two states. The defect's charge state counts from the clean site, and is inferred from the count of electrons, the spin and the electrode's gain of Bader electrons, where those agree. Other charge states are given if they were found within 0.7 eV in r²SCAN, or 0.35 in HSE06. The electrode's gain is a tenth to four fifths of the charge, since the oxide's polarisation offsets part of it, and its outer layer can take part.", "the_site_in_the_clean_stack_in_r²SCAN": [{"atom": "Hf266", "bonds_angstrom": ["O 2.03", "O 2.05", "O 2.05", "O 2.09", "O 2.17", "O 2.19", "O 2.80"], "bader_charge": 2.71}], "inferred_charge_state": {"HSE06": "−1", "LAK": "−1", "r²SCAN": "−1"}, "electron_barrier_of_the_clean_interface_eV": {"HSE06": 1.69, "LAK": 1.32, "r²SCAN": 1.32}, "agreement_of_the_functionals": {"formation_energy": "the same sign in all, with a spread of 0.14 eV, or 43% of its mean size"}, "relaxed_structure": {"HSE06": {"bonds_angstrom": {"Al314": {"O297": 1.8, "O154": 1.85, "O264": 1.85, "O257": 1.85, "O225": 1.93}}, "new_bonds_between_host_atoms_angstrom": {"Hf133–O293": 2.6, "O134–Hf201": 2.46, "Hf148–O182": 2.05, "O155–Hf301": 2.17, "Hf158–O207": 2.46, "Hf163–O199": 2.77, "Hf163–O303": 2.14, "O170–Hf245": 2.05, "Hf180–O306": 2.58, "O196–Hf209": 2.35, "Hf209–O253": 2.53, "Hf220–O233": 2.49, "Hf223–O271": 2.08, "Hf229–O238": 2.81, "O233–Hf256": 2.17, "Hf279–O297": 2.21}, "broken_bonds_angstrom": {"Hf133–O303": 2.98, "O159–Hf292": 3.07, "O170–Hf239": 3.32, "O182–Hf245": 3.13, "O188–Hf229": 3.08, "Hf190–O271": 3.76, "Hf190–O305": 3.08, "Hf201–O262": 3.25, "O221–Hf229": 3.06, "O257–Hf301": 3.1, "Hf269–O297": 3.75}, "largest_move_of_a_host_atom_angstrom": {"within 5 Å": 1.38, "beyond": 1.49}, "near_atoms_angstrom": {"Al314": [0.0, 0.0, 0.0], "O297": [-0.23, -1.67, -0.63], "O154": [-1.05, 0.23, 1.5], "O264": [0.64, 1.67, 0.47], "O257": [-1.1, 0.74, -1.29], "O225": [1.68, -0.22, -0.92], "O161": [1.58, -1.65, 1.38], "Hf282": [-0.35, 2.03, 2.29], "Hf201": [2.59, 1.69, -0.22], "O134": [1.03, 2.31, -2.02], "O233": [-1.35, -2.48, 1.67], "Hf133": [-1.71, -2.05, -1.95], "Hf229": [-2.88, 1.45, -0.73], "Hf148": [1.34, -1.81, -2.44], "Hf279": [0.41, -3.2, 0.85], "O182": [-0.38, -0.98, -3.18], "Hf269": [0.05, 1.03, -3.21]}}, "r²SCAN": {"bonds_angstrom": {"Al314": {"O297": 1.84, "O154": 1.85, "O257": 1.86, "O264": 1.88, "O225": 1.91}}, "new_bonds_between_host_atoms_angstrom": {"O134–Hf201": 2.47, "Hf148–O182": 2.06, "Hf158–O207": 2.42, "Hf163–O303": 2.18, "O170–Hf245": 2.05, "Hf180–O306": 2.41, "Hf187–O213": 2.67, "O196–Hf209": 2.37, "Hf209–O253": 2.49, "Hf220–O233": 2.53, "Hf223–O271": 2.1, "Hf229–O238": 2.53, "O233–Hf256": 2.18, "Hf279–O297": 2.27}, "broken_bonds_angstrom": {"O153–Hf246": 2.85, "O159–Hf292": 3.1, "Hf163–O212": 3.79, "O170–Hf239": 3.26, "O182–Hf245": 2.94, "O188–Hf229": 3.19, "Hf190–O271": 3.7, "Hf190–O305": 3.08, "Hf201–O262": 3.2, "O221–Hf229": 3.19, "O257–Hf301": 3.11, "Hf269–O297": 3.76}, "largest_move_of_a_host_atom_angstrom": {"within 5 Å": 1.31, "beyond": 1.44}}}, "other_minima_without_the_electronic_search": {"r²SCAN": [{"eV_higher": 1.05, "bonded_to": "five O"}, {"eV_higher": 1.41, "bonded_to": "four O"}, {"eV_higher": 1.51, "bonded_to": "five O"}]}, "electrons": {"HSE06": {"oxide_edges_nearest_the_defect_in_the_clean_stack_eV": {"valence": -3.94, "conduction": 1.61}, "those_edges_as_the_layer_of_defects_shifts_them_eV": {"valence": -3.65, "conduction": 1.91}, "peaks_that_it_adds_in_that_gap": "none found", "bader_electrons_gained_by_the_electrode": -0.46, "bader_charges": {"Al314": 2.58, "O297": -1.47, "O154": -1.47, "O264": -1.48, "O257": -1.48, "O225": -1.48}, "their_changes_from_the_clean_stack": {"O297": -0.08, "O154": -0.13, "O264": -0.09, "O257": -0.1, "O225": -0.12}, "spin_on_the_near_atoms_muB": 0.0, "shift_of_the_oxide's_bands_eV_by_distance_from_that_interface": {"4 Å": 0.07, "7 Å": 0.22, "10 Å": 0.32, "13 Å": 0.35, "16 Å": 0.26}}, "LAK": {"oxide_edges_nearest_the_defect_in_the_clean_stack_eV": {"valence": -3.36, "conduction": 1.23}, "those_edges_as_the_layer_of_defects_shifts_them_eV": {"valence": -3.07, "conduction": 1.52}, "peaks_that_it_adds_in_that_gap": "none found", "bader_electrons_gained_by_the_electrode": -0.48, "bader_charges": {"Al314": 2.6, "O297": -1.48, "O154": -1.48, "O257": -1.49, "O264": -1.48, "O225": -1.49}, "their_changes_from_the_clean_stack": {"O297": -0.08, "O154": -0.13, "O257": -0.1, "O264": -0.09, "O225": -0.12}, "spin_on_the_near_atoms_muB": 0.0, "shift_of_the_oxide's_bands_eV_by_distance_from_that_interface": {"4 Å": 0.02, "7 Å": 0.19, "10 Å": 0.35, "13 Å": 0.37, "16 Å": 0.28}}, "r²SCAN": {"oxide_edges_nearest_the_defect_in_the_clean_stack_eV": {"valence": -3.21, "conduction": 1.23}, "those_edges_as_the_layer_of_defects_shifts_them_eV": {"valence": -2.93, "conduction": 1.51}, "peaks_that_it_adds_in_that_gap": "none found", "bader_electrons_gained_by_the_electrode": -0.46, "bader_charges": {"Al314": 2.59, "O297": -1.46, "O154": -1.46, "O257": -1.47, "O264": -1.46, "O225": -1.47}, "their_changes_from_the_clean_stack": {"O297": -0.09, "O154": -0.14, "O257": -0.11, "O264": -0.09, "O225": -0.13}, "spin_on_the_near_atoms_muB": 0.0, "shift_of_the_oxide's_bands_eV_by_distance_from_that_interface": {"4 Å": 0.02, "7 Å": 0.19, "10 Å": 0.33, "13 Å": 0.36, "16 Å": 0.27}}}, "run_times": ["search of the defect's forms with the learned potential PET-MAD (313 atoms): 477 s on 16 vCPUs (AMD EPYC).", "relaxation with r²SCAN, 10 runs (313 atoms): 172 to 2,189 s each on 32 vCPUs (AMD EPYC, Intel Xeon).", "single point with r²SCAN, 4 runs (313 atoms): 462 to 2,187 s each on 32 vCPUs (AMD EPYC).", "relaxations with a learned potential, and not DFT (313 atoms): 18 s on one shared H100.", "single point with HSE06 (313 atoms): 318 s on one H200.", "relaxation with HSE06, 2 runs (313 atoms): 64 to 129 s each on one H200.", "single point with HSE06, 2 runs (313 atoms): 336 to 418 s each on one H100.", "relaxation with HSE06 (313 atoms): 57 s on one H100.", "single point with LAK, 2 runs (313 atoms): 1,444 to 2,843 s each on 32 vCPUs (AMD EPYC)."]}